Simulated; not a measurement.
{"formula": "Hf6MnTe2", "space_group": "P-62m", "property": "plasma frequency and Fermi velocity", "method": {"name": "r²SCAN", "program": "The DFT code and BoltzTraP2 26.3.1", "known_error": "In our tests on 28 metals, its plasma frequencies missed the measured ones by 13% in the median and were mostly too high, most of all in the magnets Fe and FeSn, at 1.7 and 2.6 times the measured."}, "notes": ["BoltzTraP2 interpolated the bands from 247 irreducible k-points. The sums over the Fermi surface are at 300 K, without spin–orbit coupling. The plasma frequency is Drude's, unscreened. All electrons are taken to have one mean free path λ, which isn't calculated. Correlations that make electrons heavier are left out.", "These are the figures of the magnetic order that is given, and can change much with that order.", "The remaining notes are on the crystal's structure and ground state.", "r²SCAN can give a metal moments that are too large, or that the real one lacks, and can choose the wrong order."], "structure": {"cell": {"a": 7.687, "c": 3.632}, "sites": [["Hf", "3f", 0.4013, 0, 0], ["Hf", "3g", 0.7595, 0, 0.5], ["Mn", "1a", 0, 0, 0], ["Te", "2d", "1/3", "2/3", 0.5]], "relaxed_in": "r²SCAN", "starting_structure": "a calculated one from the Open Quantum Materials Database"}, "values": {"plasma_frequency_eV": 2.81, "rms_fermi_velocity_1e5_m_per_s": 3.64, "resistivity_times_mean_free_path_1e-16_ohm_m2": 24.2, "lowest_plasma_frequency_eV": 1.44, "highest_plasma_frequency_eV": 4.43, "resistivity_times_mean_free_path_along_best_axis_1e-16_ohm_m2": 9.99, "resistivity_times_mean_free_path_along_worst_axis_1e-16_ohm_m2": 83.1, "spin_polarisation_of_current_percent": 34}, "ground_state": {"method": "r²SCAN", "program": "dft", "energy_above_hull_meV_per_atom": 35, "magnetic_order": "ferromagnetic"}, "notes_on_the_results": {"notes": ["The plasma frequency is 1.44 eV in the ab plane and 4.43 along c, with a root mean square of 2.81.", "The resistivity times λ is 83.1 × 10⁻¹⁶ Ω m² in the ab plane and 9.99 along c, with a harmonic mean of 24.2.", "The mean plasma frequency is 2.30 eV for the majority spin and 1.62 eV for the minority spin, which add in squares. In these sums the two spins have 0.27 and 0.21 states per eV and atom, with root-mean-square velocities of 3.97 and 3.16 × 10⁵ m/s. With one relaxation time, the current's spin polarisation is 34%, in favour of the majority spin."]}, "run_times": {"this_property": ["r²SCAN single point with band energies, 5 runs (9 atoms, 672 k-points, spin-polarised): from 20 s (bands at 49 k-points) to 2.5 min (bands at 320 k-points) on 16 vCPUs, summing to 5.4 min.", "BoltzTraP2, band interpolation and Boltzmann transport, 3 runs (9 atoms, 17 bands): from 4 s (49 irreducible k-points) to 5 s (247 irreducible k-points) on 4 vCPUs, summing to 14 s.", "Together these used 87 vCPU-minutes."]}}